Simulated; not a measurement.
{"formula": "Th3Si2", "space_group": "P4/mbm", "property": "surface energy and work function", "of": {"face": "(1 0 0)", "termination": "half a plane of Th, with Si at 0.88 Å beneath it as cut"}, "method": {"name": "r²SCAN on a slab", "program": "dft", "known_error": "In our r²SCAN tests, work functions were 0.2 eV too low on average and up to 0.7 (37 faces of 16 crystals), and five elements' mean surface energies within 21% of measurement; compounds' are untested."}, "notes": ["The surface stress is rough: in our test on one face of a metal, it went from 0.8 to 1.9 N/m with the mesh and the thickness.", "The cut leaves half of one plane on each side, and a face that ends in a whole plane can have very different values.", "The cut breaks 18.3 Th–Si (3.15 to 3.17 Å), 15.3 Th–Th (3.56 to 4.02 Å) and 3.1 Si–Si (2.50 Å) bonds per nm², for the two new faces together.", "The slab is bare and stoichiometric. A learned potential (PET-OMat) chose its cut and starting positions, from which r²SCAN relaxed it. A reconstruction may have been missed, and no other thickness was tried.", "The values leave out spin–orbit coupling."], "structure": {"cell": {"a": 7.856, "c": 4.167}, "sites": [["Th", "2a", 0, 0, 0], ["Th", "4h", 0.1807, 0.6807, 0.5], ["Si", "4g", 0.3877, 0.8877, 0]], "relaxed_in": "r²SCAN", "starting_structure": "a calculated one from the Materials Project", "slab": {"atoms": 40, "thickness_A": 15.7, "surface_cell": {"a": 4.17, "b": 15.71, "gamma": 90.0}}}, "values": {"surface_energy_J_per_m2": 1.47, "work_function_eV": 3.3, "tensile_surface_stress_averaged_over_directions_N_per_m": 1.4, "outer_atoms_move_out_from_slab_middle_A": {"Th": -0.21}}, "ground_state": {"method": "r²SCAN", "program": "dft", "energy_above_hull_meV_per_atom": 0, "magnetic_order": "none"}, "notes_on_the_results": {"notes": ["Another cut of this face gives 1.52 J/m²."]}, "run_times": {"this_property": ["The learned potential PET-OMat, first guess at the structure, which DFT may not use (10 atoms): 8 s on 4 vCPUs (AMD EPYC).", "The learned potential PET-OMat, screening and relaxations of candidate slabs, 3 runs (at most 112 atoms): from 35 s (1 face) to 2.5 min (11 faces) on 16 vCPUs (AMD EPYC), summing to 3.8 min.", "r²SCAN relaxation in a fixed cell (40 atoms, 20 k-points, cell with vacuum, 5 steps): 5 s on one H100 GPU.", "r²SCAN single point, 4 runs: from 32 s (10 atoms, 780 k-points) to 2.8 min (40 atoms, 35 k-points, cell with vacuum) on 4 vCPUs, summing to 5.0 min.", "r²SCAN relaxation in a fixed cell, 4 runs (cell with vacuum, 5 steps): from 32 s (20 atoms, 45 k-points) to 70 s (30 atoms, 36 k-points) on 16 vCPUs (AMD EPYC), summing to 3.7 min.", "r²SCAN single point, 5 runs: from 26 s (20 atoms, 468 k-points) to 58 s (40 atoms, 52 k-points, cell with vacuum) on 16 vCPUs (AMD EPYC), summing to 3.7 min.", "Together these used 3.3 vCPU-hours and 5 s of an H100.", "These runs were for 5 cuts of its faces together."]}}